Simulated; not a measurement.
{"property": "energy of a planar fault", "host": "GaP", "host_structure": "wurtzite", "fault": "I2 stacking fault on (0 0 0 1)", "series": ["The I2 stacking fault on (0 0 0 1) in wurtzite crystals", "Planar faults in wurtzite GaP"], "definition": "The energy is the excess over the perfect crystal, for each unit of the fault's area. A negative energy means that the faulted crystal lies below the perfect one.", "method": "r²SCAN, with plane waves and PAW, in a periodic cell of 32 atoms with no vacuum, and one fault in its 51 Å. The stacking defines the structure, so none was searched for. The atoms and the cell relaxed along the normal, keeping the threefold symmetry. The plane waves faded out smoothly about a cutoff of 360 eV, with Gaussian smearing of 0.01 eV, and energies are taken to zero width. It was relaxed on 7×7×1 (generalised) k-points, and its energy is on 12×12×1. The DFT code's search for lower electronic states ran on each final structure, and included magnetic ones. HSE06, PBEsol and LDA repeated it as single points on r²SCAN's structures, at 300, 300 and 300 eV. The structures were scaled by 0.997 for PBEsol and 0.989 for LDA, which brings the pure host to that functional's own volume. HSE06 took the coarser mesh, and its energies add r²SCAN's change from that to the finer one. TASK gave band edges alone. There is no spin–orbit coupling, and no vibration or temperature. Neighbours are listed out to 2.88 Å, or to 1.22 times the nearest one's distance if that is more.", "known_errors": "Against measured intrinsic, I2 and single Shockley faults in 20 semiconductors, the median error was 10% (6 mJ/m²) in r²SCAN, 11% in HSE06, 18% in PBEsol and 29% in LDA. r²SCAN missed by a factor of 1.7 to 4.6 in ZnO, where it was low, and in GaN, InN, BeO, ZnS and ZnSe, where it was high. Other stackings' energies weren't checked. Cells half as long again moved 14 faults' energies by 1.2 mJ/m² (0.5%) on average, and at most by 9 (2.5%).", "fault_energy_mJ_per_m2": {"r2SCAN": -52.1, "HSE06": -44.0, "PBEsol": -45.6, "LDA": -49.7}, "agreement": "The methods agree on the sign. They span 8.1, or 17% of their mean size.", "beyond_DFT": {"about": "The random-phase approximation on r²SCAN's orbitals, in the DFT code, for unrelaxed and evenly spaced layers in a cell of 16 atoms, on 9×9×2 k-points, at 570 eV with screening to 300. The estimate adds its difference from r²SCAN there to r²SCAN's relaxed energy. On 19 measured faults such estimates had a median error of 16% (4 mJ/m²), against about 10% for r²SCAN.", "in_that_cell_mJ_per_m2": {"r2SCAN": -50.2, "RPA": -45.9}, "RPA_estimate_mJ_per_m2": -47.8}, "band_edges": {"about": "These are one-electron levels of the repeated cell, with no exciton. Each shift is from the perfect crystal's edge, aligned by the atoms' potentials midway between faults, and a narrowing over the gap means that the bands overlap. r²SCAN looked for the edges at the crystal's valleys and along lines of the plane's zone, and the other functionals took its best k-points, which are in the cell's first two reciprocal vectors. A share is a level's within 7 Å of a fault's middle, where 31% of the atoms lie. A level that the fault binds weakly or repels depends on the faults' spacing, and on the field that their steps of potential leave between them. A shift away from the gap comes from the repetition, and a lone fault has none. Against 12 measured falls of an exciton's energy at stacking faults, HSE06's narrowing had a median error of 23% (0.03 eV). It was within 15% for six of seven faults in 4H-SiC and 78% too large for the (4,1) fault, and 31 to 52% too small in GaN, ZnO and GaAs. Other boundaries' levels weren't checked. Cells half as long again moved five narrowings by 0.02 eV (14%) on average, and more than doubled 3C-SiC's, which is polar.", "HSE06": {"perfect_gap_eV": 2.179, "narrowing_eV": -0.006, "last_filled_level": {"shift_eV": -0.008, "share_near_a_fault": 0.16, "k_in_the_plane": [0.0, 0.0]}, "first_empty_level": {"shift_eV": -0.002, "share_near_a_fault": 0.6, "k_in_the_plane": [0.425, 0.0]}}, "r2SCAN": {"perfect_gap_eV": 1.741, "narrowing_eV": -0.012, "last_filled_level": {"shift_eV": -0.008, "share_near_a_fault": 0.17, "k_in_the_plane": [0.0, 0.0]}, "first_empty_level": {"shift_eV": 0.005, "share_near_a_fault": 0.56, "k_in_the_plane": [0.425, 0.0]}}, "TASK": {"perfect_gap_eV": 2.332, "narrowing_eV": 0.013, "last_filled_level": {"shift_eV": -0.007, "share_near_a_fault": 0.18, "k_in_the_plane": [0.0, 0.0]}, "first_empty_level": {"shift_eV": -0.02, "share_near_a_fault": 0.69, "k_in_the_plane": [0.425, 0.0]}}, "agreement_on_the_narrowing": "The methods disagree on the sign. They span 0.025, or 242% of their mean size."}, "rise_in_an_electron's_potential_energy_across_the_fault_towards_the_cation_face_eV": {"r2SCAN": 0.007, "HSE06": -0.001, "PBEsol": 0.009, "LDA": 0.015}, "at_the_fault_r2SCAN": {"energy_for_each_cell_of_the_plane_meV": -41.6, "area_of_that_cell_ang2": 12.79, "on_the_coarser_mesh_mJ_per_m2": -52.2, "expansion_along_the_normal_ang": -0.034, "before_relaxing_mJ_per_m2": -50.2, "layers_by_cubic_or_hexagonal_stacking": "hhhhhhhcchhhhhhh", "nearest_inequivalent_atoms": [{"element": "P", "height_ang": -3.55, "stacking": "hexagonal", "neighbours_ang": "3 Ga at 2.356, 1 Ga at 2.370", "bader_charge_e": -0.93}, {"element": "Ga", "height_ang": -2.76, "stacking": "cubic", "neighbours_ang": "4 P at 2.357", "bader_charge_e": 0.93}, {"element": "P", "height_ang": -0.4, "stacking": "cubic", "neighbours_ang": "4 Ga at 2.356", "bader_charge_e": -0.92}, {"element": "Ga", "height_ang": 0.39, "stacking": "cubic", "neighbours_ang": "4 P at 2.356", "bader_charge_e": 0.92}, {"element": "P", "height_ang": 2.75, "stacking": "cubic", "neighbours_ang": "4 Ga at 2.357", "bader_charge_e": -0.93}, {"element": "Ga", "height_ang": 3.55, "stacking": "hexagonal", "neighbours_ang": "3 P at 2.357, 1 P at 2.370", "bader_charge_e": 0.92}]}, "perfect_crystal_r2SCAN": {"space_group": "P6_3mc (186)", "unstrained_cell_to_which_the_indices_refer": {"a_ang": 3.842, "b_ang": 3.842, "c_ang": 6.338, "alpha": 90.0, "beta": 90.0, "gamma": 120.0}, "bulk_modulus_at_fixed_shape_and_sites_GPa": 88, "unstrained_gap_eV": 1.74, "atoms": [{"element": "P", "neighbours_ang": "3 Ga at 2.358, 1 Ga at 2.369", "bader_charge_e": -0.93}, {"element": "Ga", "neighbours_ang": "3 P at 2.358, 1 P at 2.369", "bader_charge_e": 0.93}]}, "structure_r2SCAN": {"space_group": "R3m (160)", "cell_ang": [[3.842, 0.0, 0.0], [1.921, 3.328, 0.0], [-1.921, -1.109, 50.669]], "atoms_ang": ["Ga 0.000 0.000 0.017", "P 0.000 0.000 2.386", "Ga 1.921 1.109 3.186", "P 1.921 1.109 5.555", "Ga 0.000 0.000 6.355", "P 0.000 0.000 8.724", "Ga 1.921 1.109 9.524", "P 1.921 1.109 11.893", "Ga 0.000 0.000 12.693", "P 0.000 0.000 15.062", "Ga 1.921 1.109 15.862", "P 1.921 1.109 18.231", "Ga 0.000 0.000 19.031", "P 0.000 0.000 21.401", "Ga 1.921 1.109 22.196", "P 1.921 1.109 24.554", "Ga 3.842 2.218 25.346", "P 3.842 2.218 27.705", "Ga 0.000 0.000 28.502", "P 0.000 0.000 30.872", "Ga 3.842 2.218 31.672", "P 3.842 2.218 34.041", "Ga 0.000 0.000 34.841", "P 0.000 0.000 37.210", "Ga 3.842 2.218 38.010", "P 3.842 2.218 40.379", "Ga 0.000 0.000 41.179", "P 0.000 0.000 43.548", "Ga 3.842 2.218 44.348", "P 3.842 2.218 46.717", "Ga 0.000 0.000 47.517", "P 0.000 0.000 49.886"]}, "run_times": ["r²SCAN relaxation of the perfect crystal, in the DFT code (4 atoms): 10 s on 8 vCPUs (AMD EPYC).", "r²SCAN relaxation of a fault, with single points of it and of the perfect crystal, in the DFT code (32 atoms): 228 s on 16 vCPUs (AMD EPYC).", "HSE06 single points on r²SCAN's structures, in the DFT code (32 atoms): 241 s on 16 vCPUs (AMD EPYC).", "PBEsol search for the perfect crystal's volume, in the DFT code (4 atoms): 21 s on 8 vCPUs (Intel Xeon).", "PBEsol single points on r²SCAN's structures, in the DFT code (32 atoms): 162 s on 16 vCPUs (Intel Xeon).", "LDA search for the perfect crystal's volume, in the DFT code (4 atoms): 18 s on 8 vCPUs (Intel Xeon).", "LDA single points on r²SCAN's structures, in the DFT code (32 atoms): 38 s on 16 vCPUs (AMD EPYC).", "TASK single points on r²SCAN's structures, in the DFT code (32 atoms): 192 s on 16 vCPUs (AMD EPYC).", "r²SCAN single points with the RPA's energy, on short unrelaxed cells, in the DFT code (16 atoms): 3,975 s on 32 vCPUs (Intel Xeon)."]}